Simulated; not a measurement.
{"formula": "Dy3Ni6Ga2", "space_group": "Im-3m", "property": "electric field gradients and quadrupole couplings", "method": {"name": "r²SCAN", "program": "our DFT code", "known_error": "In our tests on 74 crystals, 83 quadrupole couplings of various elements lay typically 10% from the measured ones, and within 25% four times in five, though small ones can be far off."}, "notes": ["The gradients are for atoms at rest. Vzz is the tensor's principal value of largest size. A coupling is the size of eQVzz/h, for the isotope's tabulated quadrupole moment Q (Stone, IAEA, INDC(NDS)-0833, 2021).", "The gradient at Ni is less sure than the known error says. In our repeats of gradients over 0.3 × 10²¹ V/m² that passed our other checks, our DFT code's and VASP's sizes differed by over a quarter at 17 of 48 sites of Ni and 12 of 44 of Ir, against 4% of all others.", "In our tests on five metals of lanthanides with 4f in the core, each relaxed in both codes, our DFT code's and VASP's gradients at atoms other than the lanthanide and Pt differed by up to a quarter, and small ones and their asymmetries by more.", "Any hyperfine field from the 4f moments of Dy is left out.", "The remaining notes are on the crystal's structure and ground state.", "Dy is calculated as trivalent, with its 4f electrons held in the core, so their moment and levels are left out. Its PAW file is pslibrary's, regenerated with an added f projector that was set by agreement with VASP."], "caution": "Some of these results are doubtful; see the notes after them.", "structure": {"cell": {"a": 8.816}, "sites": [["Dy", "12e", 0.2928, 0, 0], ["Ni", "24h", 0, 0.3359, 0.3359], ["Ga", "8c", 0.25, 0.25, 0.25]], "relaxed_in": "r²SCAN", "starting_structure": "a calculated one from the Materials Project"}, "values": {"sites": {"Dy": {"Vzz_1e21_V_per_m2": null}, "Ni": {"Vzz_1e21_V_per_m2": -2.99, "asymmetry": 0.04, "isotope": "61Ni", "quadrupole_coupling_size_MHz": 11.7, "highest_NQR_line_MHz": 5.86}, "Ga": {"Vzz_1e21_V_per_m2": 4.68, "asymmetry": 0.0, "Vzz_axis": "along ⟨111⟩", "isotope": "69Ga", "quadrupole_coupling_size_MHz": 19.3, "highest_NQR_line_MHz": 9.67}}}, "ground_state": {"method": "r²SCAN", "program": "our DFT code", "energy_above_hull_meV_per_atom": 0, "magnetic_order_without_4f_moments": "none"}, "notes_on_the_results": {"notes": ["In 10²¹ V/m², Vzz comes out as +11.4 (asymmetry 0.00) at Dy. That isn't given as a value, since the 4f electrons are frozen as a round shell, which leaves out their own gradient.", "Among the atoms of Ga, Vzz lies along 4 different directions.", "By Löwdin's projections, Ga's p orbital along the axis of Vzz holds 0.90 electrons, and the two across it 0.89 each on average. These counts move charge from anions to cations, so they compare only between sites with like neighbours, and to about 0.03 electron. In our tests an imbalance of under 0.2 electron followed the gradient poorly.", "At Ni, a coarser mesh of k-points may change the gradient by up to a quarter, or by 0.04 × 10²¹ V/m² where it is small."]}, "run_times": {"this_property": ["Our DFT code, r²SCAN single point with electric field gradients (22 atoms, 500 k-points): 20 s on 16 vCPUs (AMD EPYC).", "Our DFT code, r²SCAN single point with electric field gradients (22 atoms, 7×7×7 k-mesh): 41 s on 4 vCPUs (AMD EPYC).", "Our DFT code, r²SCAN single point (22 atoms, 7×7×7 k-mesh): 52 s on 4 vCPUs (AMD EPYC).", "Together these used 12 vCPU-minutes."]}}